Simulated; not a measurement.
{"material": "amorphous SiO₂/largely crystalline HfO₂ with an oxide layer of 50% Ge and 50% Li, at 3.6×10¹⁴ cations/cm²", "family": "thinner and thicker dipole layers between amorphous silica and largely crystalline hafnia", "design": {"dopant": "Li", "codopant": "Ge", "share": 50, "cations": 4}, "added_cations_1e14_per_cm2": {"Ge": 1.81, "Li": 1.81}, "method": "Learned potentials made this structure. NEP89 quenched the two films, and PET-MAD relaxed them, and then, with every mass set to 25 u, melted the middle of the stack at 5000 K, held it at 3200 K for 4.5 ps, cooled it to 1400 K in 9 ps and then to 100 K, and relaxed it. r²SCAN at 500 eV (PAW, Γ point, dipole correction) then relaxed it for up to 12 steps, towards 0.12 eV/Å. Atoms tagged 0 stayed where the potentials put them, and those tagged 2 moved as one body. The undoped stacks' and crystalline oxides' values were calculated beforehand in the DFT code, with the same PAW files. A threshold shift is the vacuum step of a blank, which is the same stack with a layer of HfO₂, less this stack's. The blank's layer has as many cations as this one. What HSE06 adds to the blank is taken from a blank with eight. No cell was tested for whether bonds still join the silica to the hafnia.", "check_against_measurements": "At this dose the method failed its check. With La, Al and Y, mean shifts from the blank were 0.165 V off, where predicting no shift gives 0.166, though the three came out in the measured order. From the stack with no layer, which wasn't the check's zero, they were 0.05 V off. The measured values were interpolated or scaled from other doses, and the other elements and quantities are unchecked at this one. No measured shift was compared for Ge. No measured shift was compared for Li.", "limits": "There is no silicon channel, gate metal or fixed charge, and the layer was put at the interface by hand. The potentials have no explicit long-range electrostatics. PET-MAD's energies favour large dipoles more than r²SCAN's do, so it probably exaggerates differences between layers. The slab's free faces can set its gap. The melt's height is fixed by an assumed volume for each oxide, which the added thickness mostly repeats.", "note": "This is one small glass. Its step scatters from glass to glass by 0.6 to 1.2 V, depending on the layer, so only the mean of many is a prediction. A state's shares are as the DFT code divides it among the atoms, and another division would give other shares.", "zero_of_the_shifts": "The blank only adds HfO₂ to HfO₂, which should shift nothing, yet its vacuum step lies 0.21 ± 0.05 V from that of the stack with no layer, for an unknown cause. So the zero of these shifts is unsure by about that much, and those from the blank were mostly more negative than the measured ones.", "threshold_shift_of_all_cells_V": {"mean": -0.476, "standard_error": 0.076, "cells": 126, "mean_from_the_stack_with_no_layer": -0.257}, "r2SCAN": {"vacuum_step_hafnia_less_silica_eV": -1.147, "slab_gap_eV": 3.978, "highest_filled_state_shares": {"O": 0.94, "Si": 0.0, "Hf": 0.05, "Li": 0.0, "Ge": 0.0}, "lowest_empty_state_shares": {"O": 0.42, "Si": 0.0, "Hf": 0.57, "Li": 0.0, "Ge": 0.0}, "threshold_shift_V": -0.228, "largest_force_left_eV_per_angstrom": 0.066, "dopants": {"Ge": {"effective_coordination_number": 3.96, "oxygen_bond_angstrom": 1.756, "share_of_its_oxygens_on_Si": 0.12, "share_of_its_oxygens_on_Hf": 0.88}, "Li": {"effective_coordination_number": 3.04, "oxygen_bond_angstrom": 2.021, "share_of_its_oxygens_on_Si": 0.57, "share_of_its_oxygens_on_Hf": 0.86}}, "Si_O_Si_bridges": 44, "oxygens_on_one_Si": 8, "O_O_bonds": 0}, "structure_from_the_learned_potentials": {"cell_angstrom": [10.5, 10.5, 27.0], "elements": "O O O O Si O O Si O O O Si O O Si O O Si O O O O O O O O O O Si O Si O Si O O Si O Si O O O O Si O Si O O Si O O Si Si Si O O Si O O O O O Si Si O Si Si O Si Si Si O O O O O O O O O O Hf Hf Hf Hf Hf O Hf O O Hf Hf O O O O O O O O Hf O O O Hf Hf O Hf O O Hf Hf O Hf O O Hf O O O O O O Hf O O Hf Hf Hf O O Hf Hf Hf O Hf O O O O O O O O O Li O O O O Li O Ge Ge", "tags": "010000101011000010001100101101100111011101101010101010001111111000110110212121212221211122121222221122121221111222212111122112112111222211111221111111111", "positions_angstrom": [[1.927, 1.31, 7.538], [6.676, 8.195, 12.376], [3.949, 4.829, 5.766], [0.362, 1.265, 5.417], [1.901, 1.433, 5.905], [4.692, 8.739, 5.282], [5.776, 5.465, 12.926], [2.369, 4.428, 5.896], [9.916, 1.534, 11.739], [0.579, 6.617, 7.34], [0.23, 6.404, 11.793], [4.955, 5.024, 11.524], [9.398, 4.539, 7.117], [5.057, 4.369, 7.967], [8.849, 8.543, 5.962], [2.846, 0.21, 5.39], [0.762, 9.744, 12.024], [0.757, 1.27, 8.654], [10.086, 7.746, 5.241], [2.122, 8.178, 5.761], [8.678, 9.735, 12.202], [8.322, 4.779, 13.856], [7.41, 8.107, 5.329], [7.438, 3.297, 8.343], [5.583, 2.419, 9.915], [5.612, 6.641, 6.576], [4.788, 8.064, 9.59], [2.276, 8.247, 10.393], [5.364, 5.053, 6.536], [9.649, 4.093, 11.216], [3.118, 2.495, 12.216], [6.166, 9.104, 7.4], [8.04, 3.655, 6.866], [1.663, 2.95, 11.687], [0.466, 5.231, 9.426], [8.87, 8.031, 9.19], [9.86, 1.13, 7.849], [9.975, 0.137, 12.562], [3.869, 1.194, 11.485], [0.454, 2.584, 9.517], [2.357, 2.89, 5.343], [7.662, 8.871, 9.915], [6.764, 4.428, 13.861], [6.804, 4.389, 6.055], [0.162, 2.808, 11.092], [1.598, 4.3, 7.352], [3.709, 9.474, 17.483], [5.981, 8.136, 6.093], [6.358, 0.213, 11.412], [1.528, 5.65, 5.142], [5.222, 0.998, 10.556], [9.491, 1.085, 6.262], [6.053, 3.724, 9.111], [8.904, 10.156, 5.81], [3.611, 9.394, 7.588], [0.962, 7.053, 5.823], [4.096, 3.743, 11.938], [10.265, 8.592, 9.758], [8.803, 6.5, 9.87], [1.274, 0.121, 9.65], [6.052, 4.809, 10.348], [7.284, 9.358, 11.451], [3.77, 7.804, 10.843], [8.875, 8.168, 7.536], [4.966, 9.235, 8.479], [0.256, 5.11, 7.855], [3.931, 6.21, 11.165], [9.956, 5.585, 10.616], [3.306, 9.262, 5.989], [1.031, 9.262, 10.474], [4.978, 0.121, 9.256], [8.444, 2.309, 6.042], [2.59, 6.81, 21.796], [2.689, 2.302, 17.812], [2.586, 1.56, 21.799], [4.591, 6.538, 15.611], [6.088, 9.25, 21.855], [9.507, 8.975, 16.474], [4.335, 1.6, 19.845], [1.866, 7.634, 16.299], [9.589, 5.438, 20.325], [4.338, 2.853, 21.429], [0.839, 8.102, 21.427], [6.281, 2.201, 15.438], [7.837, 8.102, 21.426], [2.38, 6.075, 13.974], [2.845, 5.699, 15.912], [0.706, 2.696, 16.1], [7.837, 1.602, 19.844], [0.838, 2.852, 21.428], [1.106, 3.606, 17.879], [2.589, 9.25, 21.858], [9.587, 3.877, 18.108], [0.84, 4.324, 20.039], [0.834, 1.601, 19.843], [2.588, 4.001, 21.856], [9.587, 6.806, 21.797], [7.835, 6.852, 19.842], [2.933, 1.991, 13.725], [2.62, 1.847, 15.697], [6.086, 6.809, 21.797], [9.588, 3.998, 21.85], [1.852, 10.486, 15.647], [2.59, 0.188, 20.33], [9.162, 0.328, 15.947], [6.088, 1.56, 21.799], [6.088, 5.439, 20.326], [6.408, 2.867, 13.536], [0.729, 5.259, 16.473], [6.566, 6.326, 16.583], [4.404, 3.548, 17.984], [7.838, 9.575, 20.039], [6.088, 0.189, 20.329], [9.589, 9.246, 21.85], [6.089, 4.0, 21.854], [8.152, 2.522, 18.074], [4.336, 6.85, 19.84], [8.418, 2.533, 15.924], [5.742, 5.197, 18.122], [2.694, 4.965, 18.14], [4.609, 1.198, 15.846], [4.338, 4.323, 20.039], [4.338, 8.101, 21.427], [0.346, 4.298, 13.902], [7.16, 0.296, 15.618], [7.838, 2.853, 21.427], [10.257, 7.217, 16.273], [5.217, 7.572, 13.799], [4.338, 9.573, 20.04], [6.394, 8.094, 17.338], [9.584, 4.201, 15.433], [5.612, 9.812, 16.864], [9.59, 0.188, 20.327], [0.842, 9.575, 20.04], [2.588, 5.438, 20.326], [7.838, 4.325, 20.038], [6.233, 0.31, 18.312], [9.321, 0.918, 17.889], [8.681, 5.914, 16.456], [6.878, 7.336, 14.778], [3.64, 3.831, 16.02], [9.588, 1.556, 21.8], [0.837, 6.849, 19.842], [4.182, 9.05, 14.83], [3.514, 10.146, 13.082], [10.211, 7.071, 14.327], [6.209, 2.749, 17.457], [6.333, 4.442, 15.434], [9.979, 0.423, 14.133], [8.269, 7.553, 13.559], [4.08, 8.532, 12.24], [2.831, 9.11, 16.059], [0.727, 5.914, 13.405]]}, "structure_after_r2SCAN": {"cell_angstrom": [10.5, 10.5, 27.0], "elements": "O O O O Si O O Si O O O Si O O Si O O Si O O O O O O O O O O Si O Si O Si O O Si O Si O O O O Si O Si O O Si O O Si Si Si O O Si O O O O O Si Si O Si Si O Si Si Si O O O O O O O O O O Hf Hf Hf Hf Hf O Hf O O Hf Hf O O O O O O O O Hf O O O Hf Hf O Hf O O Hf Hf O Hf O O Hf O O O O O O Hf O O Hf Hf Hf O O Hf Hf Hf O Hf O O O O O O O O O Li O O O O Li O Ge Ge", "tags": "010000101011000010001100101101100111011101101010101010001111111000110110212121212221211122121222221122121221111222212111122112112111222211111221111111111", "positions_angstrom": [[1.927, 1.31, 7.538], [6.716, 8.297, 12.254], [3.949, 4.829, 5.766], [0.362, 1.265, 5.417], [1.901, 1.433, 5.905], [4.692, 8.739, 5.282], [5.848, 5.688, 12.858], [2.369, 4.428, 5.896], [10.037, 1.629, 11.736], [0.579, 6.617, 7.34], [0.306, 6.531, 11.725], [5.024, 5.141, 11.503], [9.398, 4.539, 7.117], [5.057, 4.369, 7.967], [8.849, 8.543, 5.962], [2.846, 0.21, 5.39], [0.791, 9.77, 12.017], [0.757, 1.27, 8.654], [10.086, 7.746, 5.241], [2.122, 8.178, 5.761], [8.718, 9.896, 12.154], [8.452, 5.25, 13.74], [7.41, 8.107, 5.329], [7.438, 3.297, 8.343], [5.544, 2.457, 9.874], [5.612, 6.641, 6.576], [4.816, 8.041, 9.548], [2.299, 8.281, 10.358], [5.364, 5.053, 6.536], [9.708, 4.174, 11.223], [3.175, 2.641, 12.184], [6.166, 9.104, 7.4], [8.04, 3.655, 6.866], [1.751, 3.105, 11.588], [0.484, 5.269, 9.416], [8.893, 8.084, 9.184], [9.86, 1.13, 7.849], [10.046, 0.225, 12.54], [3.892, 1.286, 11.506], [0.46, 2.619, 9.474], [2.357, 2.89, 5.343], [7.718, 8.989, 9.867], [6.934, 4.751, 13.769], [6.804, 4.389, 6.055], [0.233, 2.903, 11.05], [1.598, 4.3, 7.352], [3.897, 9.775, 17.408], [5.981, 8.136, 6.093], [6.402, 0.328, 11.379], [1.528, 5.65, 5.142], [5.217, 1.046, 10.542], [9.491, 1.085, 6.262], [6.063, 3.755, 9.108], [8.904, 10.156, 5.81], [3.611, 9.394, 7.588], [0.962, 7.053, 5.823], [4.21, 3.844, 11.947], [10.303, 8.63, 9.722], [8.822, 6.564, 9.881], [1.296, 0.162, 9.67], [6.104, 4.862, 10.322], [7.347, 9.483, 11.4], [3.793, 7.854, 10.806], [8.875, 8.168, 7.536], [4.966, 9.235, 8.479], [0.256, 5.11, 7.855], [3.94, 6.268, 11.138], [9.997, 5.662, 10.611], [3.306, 9.262, 5.989], [1.053, 9.29, 10.469], [4.946, 0.107, 9.29], [8.444, 2.309, 6.042], [2.748, 7.426, 21.71], [2.856, 2.643, 17.795], [2.743, 2.177, 21.713], [4.726, 6.837, 15.553], [6.245, 9.866, 21.769], [9.667, 9.297, 16.481], [4.492, 2.216, 19.759], [2.038, 7.951, 16.219], [9.746, 6.055, 20.239], [4.496, 3.469, 21.343], [0.997, 8.718, 21.34], [6.414, 2.543, 15.345], [7.994, 8.719, 21.34], [2.527, 6.317, 13.903], [2.986, 5.99, 15.862], [0.88, 3.044, 16.094], [7.995, 2.219, 19.758], [0.996, 3.468, 21.341], [1.251, 3.922, 17.883], [2.746, 9.867, 21.772], [9.722, 4.23, 17.981], [0.997, 4.94, 19.952], [0.992, 2.218, 19.757], [2.746, 4.618, 21.77], [9.744, 7.423, 21.711], [7.993, 7.468, 19.756], [2.97, 2.238, 13.71], [2.767, 2.164, 15.69], [6.244, 7.425, 21.71], [9.746, 4.614, 21.764], [1.992, 10.812, 15.679], [2.748, 0.805, 20.244], [9.308, 0.617, 15.919], [6.245, 2.176, 21.713], [6.245, 6.055, 20.24], [6.636, 3.183, 13.452], [0.866, 5.609, 16.414], [6.72, 6.708, 16.494], [4.571, 3.954, 17.975], [7.995, 10.192, 19.953], [6.246, 0.805, 20.243], [9.746, 9.863, 21.764], [6.246, 4.617, 21.767], [8.285, 2.904, 17.92], [4.493, 7.466, 19.754], [8.585, 2.864, 15.808], [5.912, 5.62, 18.052], [2.84, 5.338, 18.052], [4.765, 1.506, 15.763], [4.495, 4.94, 19.953], [4.495, 8.717, 21.341], [0.466, 4.56, 13.869], [7.317, 0.64, 15.574], [7.996, 3.469, 21.341], [10.434, 7.558, 16.186], [5.298, 7.807, 13.729], [4.496, 10.19, 19.954], [6.579, 8.478, 17.243], [9.732, 4.557, 15.404], [5.783, 10.201, 16.826], [9.747, 0.805, 20.241], [0.999, 10.191, 19.954], [2.746, 6.054, 20.24], [7.995, 4.941, 19.952], [6.396, 0.785, 18.223], [9.472, 1.297, 17.858], [8.832, 6.282, 16.369], [6.983, 7.649, 14.674], [3.824, 4.14, 15.982], [9.746, 2.173, 21.713], [0.994, 7.466, 19.756], [4.269, 9.347, 14.701], [3.592, 10.289, 12.994], [10.384, 7.342, 14.247], [6.335, 3.166, 17.34], [6.523, 4.775, 15.343], [10.092, 0.536, 14.104], [8.379, 7.385, 13.474], [4.121, 8.656, 12.154], [2.998, 9.428, 15.99], [0.877, 6.159, 13.339]]}, "run_times": ["melt and quench of 2 cells with the learned potential PET-MAD, 64 runs (153 atoms): 1,897 to 5,195 s each on 4 vCPUs (AMD EPYC, Intel Xeon).", "r²SCAN relaxation, 127 runs (153 atoms): 91 to 842 s each on 16 vCPUs (AMD EPYC, Intel Xeon).", "HSE06 single point, 4 runs (153 atoms): 380 to 517 s each on 16 vCPUs (AMD EPYC)."]}